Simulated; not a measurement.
{"kind": "a ferroelectric domain wall's energy and its barrier to moving", "material": "ZrO₂", "phase": "the polar orthorhombic phase (Pca2₁), with its long axis a, its polar and spacer layers of oxygen stacked along b, and its polar axis c. Its non-polar parent is taken as the cubic fluorite", "condition": "a bulk crystal strained across its polar axis, by +1% in both directions, with c relaxed, as in a film", "wall": "180° wall on (010), with the tetragonal pattern reversed and the polar layers in register, which is locally Pbca", "domains": "B is A under the operation (a,b,−c) about a cation's site of the cubic fluorite. The tetragonal pattern is the oxygen columns' alternating shift along a.", "route": "As the wall moves, each oxygen stays within its own tetrahedron of cations. A layer at the wall can shear into the monoclinic phase, which may be lower, and isn't counted as a form of this wall.", "method": "Plane-wave PAW DFT at 0 K, with no applied field and no zero-point energy, in our DFT code, whose builds are named with the runs below. The main method is r²SCAN+rVV10, on whose forces the structures were relaxed. The periodic cell has 132 sites and two walls, and is 56 Å long. Its first two vectors are the single domain's, and its third was free, under that domain's own stress, so that the energies are enthalpies. The two domains were joined at a plane and relaxed, from 1 start. The learned potential PET-MAD then relaxed 15 shaken or shifted copies of one wall, and found no other low form that passed our tests, which bar a sheared one. The step is a climbing elastic band of 9 images, on which one wall moves by 5.11 Å to its next like place, everywhere at once. PET-MAD relaxed 4 starting paths, and DFT 2 of them, with steps that the potential proposed. The barrier counts from the wall's own form, and a band can pass a monoclinic layer that lies lower than its images show. For those starts and steps, a rough term for long-range electric fields was added to the potential. All that was done again in r²SCAN and PBEsol, each from its own relaxed crystal. The values in LDA and HSE06 are single points on the main method's structures, stretched to each one's own lattice, which tend to agree better than separate relaxations would. Our DFT code's energies are on a 4×4×1 k-mesh through Γ, where the relaxations had it shifted, at a cutoff of 540 eV (510 in HSE06). Its search for lower electronic states was on for each of those points, which were closed shells, without spin. A real wall moves far more easily, by small nuclei and with the help of heat.", "numerical_checks": "In a few early wurtzites and PbTiO₃, VASP's wall energies and barriers on the same structures lay within 3% of these. In 19 walls a search three times as wide changed no energy by over 0.1%, and lowered no barrier by over 3.4 mJ/m² (7%). In short cells of 17 wurtzites and PbTiO₃ the RPA's wall energies lay 3 to 14% over r²SCAN's, and its barriers within 9%. In AgI, CuI and CuBr its energies were 25 to 290% higher, and its barriers up to 41%. In nine fluorites its energies lay within 3%, but for the Pbca wall's, which were about 10 mJ/m² (35 to 71%) lower, and its barriers were up to 54% higher. In longer cells GaN's values moved by under 1%, and the energy and barrier of PbTiO₃'s 90° wall by 1.5 and 11%.", "series": ["The 180° wall on (010), with the tetragonal pattern reversed and the polar layers in register, which is locally Pbca, moving so that each oxygen stays within its own tetrahedron of cations, in bulk ZrO₂ that is strained across its polar axis, changing the biaxial strain"], "lab_check": "No measured wall energy, barrier or binding energy was found for HfO₂ or ZrO₂, so these values are unchecked. Of the first twelve 180° walls calculated in Hf₀.₅Zr₀.₅O₂, the main method's lowest is the one that is locally Pbca, which is the one that has been imaged (PMC8814215). That is a weak test, since earlier calculations agree. A preprint's line scans find more La at two of HfO₂'s walls than in the domains (arXiv:2603.15041), and our mark, set beforehand, was that La paired with a vacancy binds by over 0.05 eV at more than half of the walls. It does so at four of the six that were calculated, one of them by only 0.07 eV, and the other two give no binding, since the vacancy hops. That too is weak, as it tests only a sign, and our rule for telling a hop was settled after those runs.", "wall_energy_mJ_per_m2": {"r²SCAN+rVV10": -1.0, "r²SCAN": 13.7, "PBEsol": 1.9, "LDA": -11.4, "HSE06": 21.8}, "barrier_to_one_step_mJ_per_m2": {"r²SCAN+rVV10": 534.6, "r²SCAN": 518.5, "PBEsol": 495.0, "LDA": 501.6, "HSE06": 501.4}, "agreement": "The methods disagree on the sign of the wall's energy, and span 152% of the largest value. The methods agree on the sign of the barrier, and span 7% of the largest value.", "frame": "The wall lies in the xy plane, with the domain A above it and B below, and a step moves it upwards, so that B grows. From the non-polar parent, A's cations are shifted against its anions towards +x, and B's towards −x, and at a 90° wall both towards +z as well. A row is a line of atoms along x.", "in_r²SCAN+rVV10": {"single_domain": {"lattice_Å": {"a": 5.324, "b": 5.111, "c": 5.052}, "tensile_stress_GPa": {"a": 4.2, "b": 4.4, "c": 0.0}, "change_of_polarisation_as_the_wall_passes_by_Berry_phases_µC_per_cm2": 99.8}, "expansion_across_the_wall_pm": -4, "offset_of_A's_cation_lattice_from_B's_along_x_and_y_pm": [-9, 0], "rows_across_the_wall": {"columns": "element, height above the wall (Å), shift along x (Å) from the middle of its four cations in the cubic parent", "rows": ["O -7.7 0.556", "O -7.7 0.559", "O -5.1 0.003", "O -5.1 0.003", "O -2.6 0.595", "O -2.6 0.608", "O 0.0 0.014", "O 0.0 -0.014", "O 2.5 -0.607", "O 2.5 -0.594", "O 5.1 -0.003", "O 5.1 -0.003", "O 7.7 -0.559", "O 7.7 -0.555"]}, "bonds_and_charges": {"about": "An ion's neighbours are the counter-ions within 1.27 times the mean of its three shortest bonds.", "in_a_domain": {"O": {"least_and_most_Bader_charge": [-1.35, -1.34]}, "Zr": {"ions_by_number_of_neighbours": {"7": 4}, "shortest_mean_longest_bond_Å": [2.044, 2.17, 2.282], "least_and_most_Bader_charge": [2.69, 2.69]}}, "within_2.9_Å_of_the_wall": {"O": {"least_and_most_Bader_charge": [-1.35, -1.34]}, "Zr": {"ions_by_number_of_neighbours": {"7": 4}, "shortest_mean_longest_bond_Å": [2.047, 2.168, 2.237], "least_and_most_Bader_charge": [2.69, 2.69]}}, "the_same_at_the_top_of_the_step": {"Zr": {"ions_by_number_of_neighbours": {"7": 2, "8": 2}, "shortest_mean_longest_bond_Å": [2.056, 2.212, 2.417], "least_and_most_Bader_charge": [2.69, 2.71]}, "O": {"least_and_most_Bader_charge": [-1.36, -1.33]}}}, "step": {"wall's_area_in_the_cell_Å2": 26.9, "images'_energies_meV": [0, 148, 592, 896, 631, 57, 623, 897, 616, 149, 0], "share_of_the_step's_dipole_by_formal_charges": [0.0, 0.1, 0.21, 0.36, 0.48, 0.5, 0.51, 0.64, 0.78, 0.9, 1.0], "furthest_move": "O, by 1.77 Å", "order": "The cell's 2 moving rows go one after another.", "field_that_would_tilt_every_image_below_the_start_to_first_order_MV_per_cm": 33.0}}, "in_r²SCAN": {"lattice_Å": {"a": 5.339, "b": 5.122, "c": 5.068}, "tensile_stress_GPa": {"a": 3.9, "b": 4.3, "c": 0.0}, "change_of_polarisation_as_the_wall_passes_by_Berry_phases_µC_per_cm2": 94.6}, "in_PBEsol": {"lattice_Å": {"a": 5.309, "b": 5.101, "c": 5.039}, "tensile_stress_GPa": {"a": 4.1, "b": 4.3, "c": 0.0}, "change_of_polarisation_as_the_wall_passes_by_Berry_phases_µC_per_cm2": 101.5}, "band_edges": {"about": "On the k-mesh, with the potentials lined up in the middles of the domains.", "r²SCAN+rVV10": {"gap_of_a_single_domain_eV": 4.404, "gap_of_the_cell_with_walls_eV": 4.296, "shifts_of_its_valence_and_conduction_edges_eV": [-0.01, -0.12]}, "HSE06": {"gap_of_a_single_domain_eV": 5.529, "gap_of_the_cell_with_walls_eV": 5.422, "shifts_of_its_valence_and_conduction_edges_eV": [-0.01, -0.12]}}, "structure_in_r²SCAN+rVV10": {"about": "The atoms within 5.5 Å of the plane where the domains were joined, in Å.", "cell": [[5.052, 0.0, 0.0], [0.0, 5.324, 0.0], [0.0, 0.001, 56.148]], "atoms": ["O 1.313 1.437 -4.911", "O 3.839 1.224 -4.911", "O 1.313 4.102 -5.286", "O 3.839 3.883 -5.285", "Zr 0.049 2.830 -3.906", "Zr 2.574 -0.169 -3.906", "O 1.890 0.689 -2.168", "O 4.415 1.974 -2.169", "O 1.903 3.351 -2.922", "O 4.429 4.635 -2.923", "Zr 0.015 0.177 -1.181", "Zr 2.541 2.485 -1.180", "O 1.280 1.389 0.209", "O 3.806 1.274 0.209", "O 1.253 3.936 -0.214", "O 3.779 4.051 -0.214", "Zr -0.007 2.840 1.176", "Zr 2.519 -0.176 1.176", "O 0.631 1.974 2.917", "O 3.157 0.689 2.917", "O 0.644 4.636 2.164", "O 3.170 3.351 2.164", "Zr -0.041 0.169 3.901", "Zr 2.484 2.495 3.901", "O 1.220 1.222 5.281", "O 3.747 1.442 5.280", "O 1.220 3.887 4.906", "O 3.747 4.101 4.906"]}, "run_times": ["r²SCAN+rVV10 relaxation of the unit cell in our DFT code, with starts or steps proposed by the learned potential PET-MAD, and its Berry phases, 2 runs (12 atoms): 42 to 116 s each on 8 vCPUs (AMD EPYC).", "r²SCAN+rVV10 relaxations and elastic bands of a clean wall in our DFT code, with starts or steps proposed by the learned potential PET-MAD and a rough term for long-range fields (132 atoms): 8,499 s on 16 vCPUs (AMD EPYC).", "r²SCAN+rVV10 single points in our DFT code, with a search for lower electronic states (132 atoms): 618 s on 16 vCPUs (AMD EPYC).", "LDA relaxation of the unit cell in our DFT code, with starts or steps proposed by the learned potential PET-MAD, and its Berry phases, 2 runs (12 atoms): 42 to 49 s each on 8 vCPUs (AMD EPYC).", "LDA single points in our DFT code, with a search for lower electronic states (132 atoms): 152 s on 16 vCPUs (AMD EPYC).", "HSE06 relaxation of the unit cell in our DFT code, with starts or steps proposed by the learned potential PET-MAD, 2 runs (12 atoms): 51 to 88 s each on 8 vCPUs (AMD EPYC).", "HSE06 single points in our DFT code, with a search for lower electronic states (132 atoms): 102 s on one H200.", "r²SCAN relaxation of the unit cell in our DFT code, with starts or steps proposed by the learned potential PET-MAD, and its Berry phases, 2 runs (12 atoms): 49 to 115 s each on 8 vCPUs (AMD EPYC).", "r²SCAN relaxations and elastic bands of a clean wall in our DFT code, with starts or steps proposed by the learned potential PET-MAD and a rough term for long-range fields (132 atoms): 7,151 s on 16 vCPUs (AMD EPYC).", "r²SCAN single points in our DFT code, with a search for lower electronic states (132 atoms): 664 s on 16 vCPUs (AMD EPYC).", "PBEsol relaxation of the unit cell in our DFT code, with starts or steps proposed by the learned potential PET-MAD, and its Berry phases, 2 runs (12 atoms): 51 to 111 s each on 8 vCPUs (AMD EPYC).", "PBEsol relaxations and elastic bands of a clean wall in our DFT code, with starts or steps proposed by the learned potential PET-MAD and a rough term for long-range fields (132 atoms): 5,849 s on 16 vCPUs (AMD EPYC).", "PBEsol single points in our DFT code, with a search for lower electronic states (132 atoms): 162 s on 16 vCPUs (AMD EPYC)."]}